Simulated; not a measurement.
{"formula": "Sr2FeAlO5", "space_group": "Cmc2_1", "property": "refractive index and optical absorption", "method": {"name": "r²SCAN+U by independent particles, moved to HSE06's gap, without excitons, local fields, phonons or spin–orbit coupling", "program": "dft", "known_error": "We have no test on magnets, and in our tests on 54 other crystals with direct gaps over 1.2 eV, it missed the refractive index measured below the gap by 3% on average."}, "notes": ["In a magnet one shift for all transitions is crude, and those within an ion's own shell, which colour many such crystals, are missing.", "The onsets share the error of HSE06's gap. In our tests on 44 magnetic insulators of 3d metals, HSE06 missed the measured gap, mostly an edge of absorption, by 0.7 eV on average, and was usually too wide.", "The remaining notes are on the crystal's structure and ground state.", "In our tests on oxides, the gap in r²SCAN with a U missed measured ones by 0.5 eV on average, and was about as often too wide as too narrow.", "r²SCAN+U can choose the wrong magnetic order, or give one to a crystal that really has none."], "caution": "Some of these results are doubtful; see the notes after them.", "structure": {"cell": {"a": 3.205, "b": 14.14, "c": 10.3}, "sites": [["Sr", "4a", 0, 0.1095, 0], ["Sr", "4a", 0, 0.1336, 0.3684], ["Fe", "4a", 0, 0.2176, 0.6547], ["Al", "4a", 0, 0.4416, 0.2344], ["O", "4a", 0, 0.0488, 0.6555], ["O", "4a", 0, 0.2893, 0.0326], ["O", "4a", 0, 0.3191, 0.2858], ["O", "4a", 0, 0.3487, 0.6774], ["O", "4a", 0, 0.4994, 0.3838]], "relaxed_in": "r²SCAN+U (U = 2.5 eV on Fe)", "starting_structure": "a calculated one from the Alexandria database"}, "values": {"refractive_index_at_long_wavelengths": 1.9, "electronic_permittivity": 3.6, "refractive_index_at_589_nm": 1.94, "refractive_index_at_589_nm_by_polarisation": {"along a": 1.99, "along b": 1.95, "along c": 1.89}, "birefringence_at_long_wavelengths": 0.084, "birefringence_at_589_nm": 0.101, "abbe_number": 25, "onset_of_direct_absorption_at_1_per_μm_eV": 3.75, "onset_above_band_gap_eV": 0.1, "onset_of_direct_absorption_at_10_per_μm_eV": 3.94, "direct_absorption_at_589_nm_per_μm": 0, "efficiency_of_an_ideal_solar_cell_0.5_μm_thick_by_direct_absorption_percent": 0.5}, "ground_state": {"method": "r²SCAN+U", "program": "dft", "energy_above_hull_meV_per_atom": 90, "magnetic_order": "antiferromagnetic"}, "notes_on_the_results": {"notes": ["Every transition is moved up by 0.98 eV, which makes the least direct gap 3.65 eV, as in HSE06. That is also its band gap.", "The transition across r²SCAN+U's least direct gap is weak: its Kane energy 2|p|²/m is 0.04 eV, as a mean over polarisations (0.13 along a, 0.00 along b and 0.00 along c). No transition at that point up to 3.0 eV higher has a mean Kane energy of 1 eV.", "Some polarisation reaches 1 per μm at 3.67 eV, and at 3.95 eV all of them do, a spread of 0.27 eV. By axis, it is first reached at 3.67 eV along a, 3.95 eV along b and 3.81 eV along c.", "Up to 11 eV, the mean ε₂, smoothed by 0.1 eV, has peaks of 0.87 at 4.0 eV, 1.9 at 4.8 eV and 2.8 at 5.5 eV.", "The order of its spins splits polarisations that the given structure makes alike, so the spread of the onsets is unsure, and the birefringence may owe something to that order."]}, "run_times": {"this_property": ["HSE06 single point with band energies (36 atoms, 20 k-points, bands at 6 k-points, spin-polarised): 1.9 min on 16 vCPUs (AMD EPYC).", "r²SCAN+U single point with independent-particle optics (36 atoms, 96 k-points, 301 bands, k·p interpolation between the k-points, spin-polarised): 6.1 min on 16 vCPUs (AMD EPYC).", "r²SCAN+U single point with independent-particle optics (36 atoms, 96 k-points, 1 k-point for the optics, 115 empty bands, spin-polarised): 3.0 min on 16 vCPUs (AMD EPYC).", "Together these used 2.9 vCPU-hours."]}}